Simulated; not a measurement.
{"material": "amorphous Zn₀.₇Be₀.₃O₀.₆₁N₀.₂₆ on Ge", "family": "amorphous insulators on silicon, germanium and other cubic channels", "design": {"channel": "Ge", "host": "Zn", "guest": "Be", "share": 0.3, "nitrogen": 0.3}, "what": "one periodic stack of amorphous Zn₀.₇Be₀.₃O₀.₆₁N₀.₂₆ and Ge(001), with two interfaces", "formula": "Be30Zn70Ge88N30O71", "method": "A stack is periodic, with two abrupt interfaces on Ge(001), and has no native oxide, interlayer, hydrogen or fixed charge. The insulator has just enough extra anions to take the electrons of the faces' cut bonds. The insulator was melted and quenched between the faces by the learned potential PET-MAD, with every mass set to 25 u, under restraints that keep the channel whole, its back bonds free of anions, the anions apart and the film unpolarised. Then r²SCAN relaxed it for up to about eight steps at one k-point, with the channel's inner planes held, and lined up the two sides by the potentials at their atoms. The insulator's edges are medians over 6 cells of the glass alone, which PET-MAD quenched and r²SCAN relaxed. They are from PBE0 with 1/ε∞ of exact exchange, in one snapshot of PET-MAD's zero-point and 300 K vibrations. The channel's edges are HSE06's at r²SCAN's lattice, with the valence edge raised as spin–orbit coupling raises r²SCAN's. The code is our DFT code, but for the channel's lattice and spin–orbit shift and the glass's ε∞, which are VASP's.", "check_against_measurements": {"summary": "This method failed its check, against internal photoemission from one group on 12 channels and photoemission from seven groups on silicon. Between channels, a change in the insulator's conduction edge over the channel's valence edge was 0.68 eV off (root mean square), where 0.5 was allowed and predicting no change gives 0.70. A change of insulator was 0.69 eV off for electrons, against 0.64, and 0.87 for holes, against 0.92. Without silica, both were about twice as far off as predicting no change. Against internal photoemission, the conduction edges of insulators other than silica lay 0.5 eV too low on silicon, on average, and 0.5 eV too high on germanium. Barriers for holes were 0.7 eV too high on average, and Al₂O₃'s and HfO₂'s on silicon 0.9 to 2.3 eV too high. Nine of the alloy channels weren't compared, SiGe among them. The channel's gap, which the barrier for electrons subtracts, is unchecked, as are the density, the permittivity and the bonds.", "properties": {}}, "caveats": ["The potential feels no long-range field, and it sets where the ions near the interface end up, and so the interface's dipole. Melting eight pairs again in r²SCAN moved their mean barriers by up to 0.7 eV, and the standard errors leave that out.", "A stack has a gap if r²SCAN gives it over 0.3 eV at its one k-point. The others are averaged in, and the mean is unsound if they are the majority.", "By our own rule, a cell is partly crystallised if its cations' strongest Bragg peak is over half a perfect crystal's. Glassy ones have 0.15 to 0.4 of it, and some lie between.", "The hybrid's gaps of these glasses can miss those of real films by about 2 eV either way. Silica's is 9.9 eV against a measured 8.9 (Afanas'ev and Stesmans, 2000)."], "this_stack": {"electron_barrier_ev": 0.205, "hole_barrier_ev": 2.031, "r2scan_gap_at_one_k_point_ev": 0.405}, "mean_of_all_stacks": {"electron_barrier_ev": null, "hole_barrier_ev": null, "percent_with_a_gap": 40.0}, "partly_crystallised": false, "strongest_bragg_peak_of_the_cations": 0.202, "mean_atom_of_the_channel_faces": {"bonds_to_insulator_anions": 1.938, "bonds_to_insulator_cations": 0.312, "bonds_along_the_face": 0.0, "share_with_under_four_bonds": 0.0}, "largest_force_left_ev_angstrom": 0.146, "quench_ps": 15.0, "structure_from_learned_potential": {"lattice_angstrom": [[11.361, 0.0, 0.0], [0.0, 11.361, 0.0], [0.0, 0.0, 35.018]], "sites_fractional": [["Ge", 0.0119, 0.9992, 0.4076], ["Ge", 0.211, 0.233, 0.4159], ["Ge", 0.9782, 0.4936, 0.4047], ["Ge", 0.272, 0.7628, 0.4022], ["Ge", 0.4645, 0.9777, 0.4067], ["Ge", 0.7659, 0.281, 0.4065], ["Ge", 0.5275, 0.5423, 0.4062], ["Ge", 0.7437, 0.7489, 0.4112], ["Ge", 0.1221, 0.3732, 0.3678], ["Ge", 0.3633, 0.1334, 0.369], ["Ge", 0.128, 0.8773, 0.3637], ["Ge", 0.386, 0.6339, 0.362], ["Ge", 0.6267, 0.3879, 0.3651], ["Ge", 0.881, 0.1286, 0.3685], ["Ge", 0.6237, 0.8799, 0.3679], ["Ge", 0.8715, 0.6368, 0.3655], ["Ge", 0.0007, 0.252, 0.3251], ["Ge", 0.2529, 0.0053, 0.3247], ["Ge", 0.0019, 0.7523, 0.3248], ["Ge", 0.2518, 0.4995, 0.3268], ["Ge", 0.4982, 0.2523, 0.3275], ["Ge", 0.7512, 0.0046, 0.3274], ["Ge", 0.5092, 0.7573, 0.3233], ["Ge", 0.7535, 0.506, 0.3242], ["Ge", 0.125, 0.125, 0.2839], ["Ge", 0.375, 0.375, 0.2839], ["Ge", 0.125, 0.625, 0.2839], ["Ge", 0.375, 0.875, 0.2839], ["Ge", 0.625, 0.125, 0.2839], ["Ge", 0.875, 0.375, 0.2839], ["Ge", 0.625, 0.625, 0.2839], ["Ge", 0.875, 0.875, 0.2839], ["Ge", 0.0, 0.0, 0.2433], ["Ge", 0.25, 0.25, 0.2433], ["Ge", 0.0, 0.5, 0.2433], ["Ge", 0.25, 0.75, 0.2433], ["Ge", 0.5, 0.0, 0.2433], ["Ge", 0.75, 0.25, 0.2433], ["Ge", 0.5, 0.5, 0.2433], ["Ge", 0.75, 0.75, 0.2433], ["Ge", 0.125, 0.375, 0.2028], ["Ge", 0.375, 0.125, 0.2028], ["Ge", 0.125, 0.875, 0.2028], ["Ge", 0.375, 0.625, 0.2028], ["Ge", 0.625, 0.375, 0.2028], ["Ge", 0.875, 0.125, 0.2028], ["Ge", 0.625, 0.875, 0.2028], ["Ge", 0.875, 0.625, 0.2028], ["Ge", 0.0, 0.25, 0.1622], ["Ge", 0.25, 0.0, 0.1622], ["Ge", 0.0, 0.75, 0.1622], ["Ge", 0.25, 0.5, 0.1622], ["Ge", 0.5, 0.25, 0.1622], ["Ge", 0.75, 0.0, 0.1622], ["Ge", 0.5, 0.75, 0.1622], ["Ge", 0.75, 0.5, 0.1622], ["Ge", 0.125, 0.125, 0.1217], ["Ge", 0.375, 0.375, 0.1217], ["Ge", 0.125, 0.625, 0.1217], ["Ge", 0.375, 0.875, 0.1217], ["Ge", 0.625, 0.125, 0.1217], ["Ge", 0.875, 0.375, 0.1217], ["Ge", 0.625, 0.625, 0.1217], ["Ge", 0.875, 0.875, 0.1217], ["Ge", 0.0061, 0.9946, 0.0822], ["Ge", 0.2567, 0.2485, 0.0781], ["Ge", 0.0067, 0.4998, 0.0783], ["Ge", 0.2514, 0.748, 0.0787], ["Ge", 0.5076, 0.9913, 0.0787], ["Ge", 0.7545, 0.2453, 0.0823], ["Ge", 0.5038, 0.4973, 0.0815], ["Ge", 0.7514, 0.7502, 0.0799], ["Ge", 0.1335, 0.376, 0.0352], ["Ge", 0.3958, 0.1238, 0.0376], ["Ge", 0.1344, 0.8835, 0.0388], ["Ge", 0.3806, 0.6174, 0.0389], ["Ge", 0.6409, 0.3777, 0.0435], ["Ge", 0.8771, 0.1167, 0.0438], ["Ge", 0.6227, 0.8593, 0.0348], ["Ge", 0.8862, 0.6362, 0.0394], ["Ge", 0.02, 0.217, 0.0034], ["Ge", 0.2504, 0.0251, 0.9974], ["Ge", 0.9905, 0.7806, 0.9969], ["Ge", 0.2988, 0.4686, 0.9945], ["Ge", 0.5191, 0.2666, 0.9985], ["Ge", 0.7639, 0.9879, 0.0001], ["Ge", 0.5262, 0.6945, 0.9931], ["Ge", 0.7548, 0.5134, 0.0024], ["Zn", 0.3713, 0.5873, 0.7004], ["Zn", 0.8598, 0.6253, 0.5549], ["O", 0.2572, 0.1966, 0.7526], ["Zn", 0.6799, 0.3198, 0.7249], ["O", 0.3031, 0.8702, 0.7224], ["Be", 0.1735, 0.4742, 0.8014], ["Be", 0.4227, 0.0751, 0.8267], ["O", 0.3272, 0.6024, 0.8617], ["Zn", 0.2149, 0.7779, 0.6804], ["O", 0.1698, 0.9771, 0.7933], ["Zn", 0.2478, 0.0125, 0.7451], ["Zn", 0.6298, 0.2482, 0.8307], ["O", 0.2802, 0.3942, 0.7897], ["O", 0.7144, 0.0577, 0.4911], ["N", 0.6861, 0.2425, 0.4508], ["Zn", 0.3216, 0.083, 0.541], ["N", 0.8266, 0.0099, 0.752], ["Zn", 0.6202, 0.9708, 0.6211], ["Zn", 0.8016, 0.2014, 0.4947], ["Zn", 0.1641, 0.8245, 0.5231], ["Zn", 0.9173, 0.8847, 0.567], ["N", 0.1945, 0.6423, 0.7121], ["N", 0.1815, 0.26, 0.896], ["Zn", 0.3484, 0.0681, 0.9071], ["Zn", 0.2738, 0.725, 0.7555], ["Zn", 0.8493, 0.0863, 0.8556], ["Be", 0.114, 0.395, 0.595], ["O", 0.8917, 0.2368, 0.8273], ["O", 0.56, 0.5166, 0.8979], ["Zn", 0.6092, 0.9473, 0.8611], ["Zn", 0.1054, 0.5355, 0.5396], ["Be", 0.1074, 0.021, 0.5245], ["O", 0.3803, 0.9499, 0.824], ["O", 0.9525, 0.7258, 0.8305], ["Zn", 0.1848, 0.5091, 0.67], ["O", 0.9974, 0.009, 0.8388], ["Be", 0.3791, 0.3515, 0.6514], ["Be", 0.279, 0.6475, 0.5212], ["Be", 0.0763, 0.9993, 0.8744], ["O", 0.0284, 0.9952, 0.9147], ["Be", 0.3273, 0.3451, 0.5733], ["Zn", 0.0952, 0.1559, 0.9314], ["Zn", 0.0562, 0.3679, 0.8918], ["O", 0.0203, 0.5391, 0.451], ["O", 0.7281, 0.1951, 0.8775], ["Zn", 0.806, 0.2961, 0.9416], ["O", 0.0302, 0.2883, 0.5983], ["O", 0.9483, 0.8994, 0.6713], ["N", 0.3541, 0.8778, 0.4292], ["Zn", 0.841, 0.7808, 0.8662], ["N", 0.6283, 0.5764, 0.9774], ["Be", 0.8598, 0.9926, 0.6521], ["O", 0.8321, 0.2287, 0.5489], ["N", 0.8864, 0.1111, 0.6296], ["O", 0.0468, 0.5393, 0.8962], ["Be", 0.1663, 0.9685, 0.597], ["Zn", 0.6948, 0.4695, 0.7919], ["Be", 0.0958, 0.0671, 0.8147], ["O", 0.2712, 0.5276, 0.9469], ["N", 0.4885, 0.7273, 0.9422], ["O", 0.6366, 0.1339, 0.6069], ["Zn", 0.6056, 0.5967, 0.7208], ["O", 0.5865, 0.8716, 0.5122], ["Be", 0.4759, 0.4872, 0.5914], ["Be", 0.6052, 0.5825, 0.5638], ["Zn", 0.58, 0.0877, 0.7691], ["O", 0.781, 0.9357, 0.8751], ["N", 0.9431, 0.4863, 0.5382], ["O", 0.3415, 0.1918, 0.831], ["Be", 0.2472, 0.9335, 0.8334], ["Zn", 0.4751, 0.8609, 0.7158], ["N", 0.2514, 0.3191, 0.4566], ["Zn", 0.5606, 0.3442, 0.4552], ["Zn", 0.7101, 0.0234, 0.7076], ["Zn", 0.9532, 0.8687, 0.4636], ["Zn", 0.7611, 0.2229, 0.6416], ["N", 0.9736, 0.5479, 0.7478], ["O", 0.4954, 0.3669, 0.8428], ["Be", 0.6899, 0.9613, 0.5192], ["O", 0.099, 0.0404, 0.7141], ["Zn", 0.9658, 0.9288, 0.729], ["Zn", 0.4222, 0.8655, 0.498], ["O", 0.0234, 0.7805, 0.7529], ["O", 0.1488, 0.1524, 0.5318], ["O", 0.7875, 0.6665, 0.9], ["N", 0.4697, 0.479, 0.4515], ["Zn", 0.0705, 0.8322, 0.8056], ["Be", 0.6347, 0.104, 0.4603], ["N", 0.0575, 0.7496, 0.9517], ["O", 0.9707, 0.2479, 0.4839], ["Zn", 0.8444, 0.5459, 0.7135], ["Be", 0.0677, 0.6535, 0.7368], ["Zn", 0.1019, 0.9654, 0.663], ["O", 0.7192, 0.4049, 0.8413], ["O", 0.9745, 0.2866, 0.7594], ["Be", 0.2109, 0.1797, 0.857], ["Zn", 0.0699, 0.6146, 0.8492], ["O", 0.6734, 0.1999, 0.6896], ["N", 0.5212, 0.8388, 0.6094], ["O", 0.4334, 0.216, 0.8996], ["O", 0.867, 0.3936, 0.4241], ["Zn", 0.306, 0.3496, 0.7333], ["O", 0.5205, 0.0547, 0.4457], ["Zn", 0.6311, 0.8109, 0.5662], ["O", 0.736, 0.7241, 0.7877], ["Zn", 0.8627, 0.964, 0.9267], ["O", 0.5163, 0.9948, 0.9046], ["Be", 0.0096, 0.1684, 0.6197], ["N", 0.8034, 0.7941, 0.4554], ["Be", 0.8129, 0.3136, 0.8599], ["N", 0.6991, 0.6624, 0.5445], ["Be", 0.5954, 0.4689, 0.8566], ["Zn", 0.4368, 0.881, 0.9384], ["O", 0.0497, 0.4191, 0.81], ["O", 0.2053, 0.3882, 0.5589], ["Zn", 0.2393, 0.9866, 0.4558], ["Zn", 0.3107, 0.3088, 0.9288], ["O", 0.0817, 0.9389, 0.5617], ["Be", 0.2578, 0.2484, 0.7964], ["O", 0.8337, 0.4554, 0.9631], ["Zn", 0.4054, 0.5067, 0.8238], ["Zn", 0.7095, 0.5243, 0.6357], ["O", 0.2078, 0.5617, 0.4953], ["O", 0.6252, 0.2721, 0.9562], ["Zn", 0.9508, 0.4219, 0.4858], ["O", 0.5572, 0.0885, 0.824], ["Be", 0.6237, 0.6994, 0.8141], ["N", 0.1936, 0.8395, 0.6308], ["O", 0.1785, 0.608, 0.8063], ["N", 0.2929, 0.9659, 0.9493], ["Be", 0.4225, 0.2677, 0.8594], ["O", 0.2078, 0.037, 0.8661], ["Zn", 0.0858, 0.1898, 0.736], ["Zn", 0.7931, 0.09, 0.5803], ["N", 0.4995, 0.698, 0.6989], ["Zn", 0.6418, 0.6586, 0.9237], ["N", 0.1026, 0.5148, 0.6227], ["N", 0.7005, 0.4788, 0.7381], ["O", 0.1975, 0.8073, 0.8445], ["O", 0.9508, 0.2257, 0.9575], ["Zn", 0.6114, 0.1373, 0.9178], ["N", 0.4084, 0.3631, 0.9728], ["N", 0.2736, 0.9553, 0.5083], ["N", 0.332, 0.4286, 0.6876], ["Zn", 0.5359, 0.7185, 0.6454], ["O", 0.7916, 0.385, 0.6231], ["O", 0.1285, 0.2017, 0.8169], ["Be", 0.0137, 0.2835, 0.8105], ["Zn", 0.5536, 0.4369, 0.9457], ["Zn", 0.4034, 0.6132, 0.9088], ["O", 0.57, 0.5707, 0.6107], ["O", 0.5696, 0.8146, 0.829], ["N", 0.7608, 0.9349, 0.5596], ["Zn", 0.7684, 0.8776, 0.7758], ["O", 0.3721, 0.7288, 0.7981], ["Zn", 0.2892, 0.4843, 0.4517], ["O", 0.5097, 0.4966, 0.549], ["Zn", 0.2815, 0.1303, 0.6314], ["Zn", 0.4999, 0.1327, 0.687], ["Zn", 0.117, 0.6954, 0.6058], ["Be", 0.4415, 0.8311, 0.8162], ["O", 0.8856, 0.3649, 0.8938], ["Zn", 0.8968, 0.657, 0.7825], ["O", 0.3854, 0.2326, 0.5578], ["Zn", 0.867, 0.7672, 0.6479], ["Zn", 0.1328, 0.6129, 0.9376], ["O", 0.0065, 0.0148, 0.494], ["O", 0.3865, 0.4063, 0.6092], ["N", 0.1451, 0.1359, 0.9845], ["Zn", 0.1491, 0.881, 0.9386], ["O", 0.7371, 0.9367, 0.6599], ["O", 0.0773, 0.7618, 0.4805], ["Zn", 0.4845, 0.5642, 0.499], ["Zn", 0.0005, 0.2163, 0.5445], ["Zn", 0.4904, 0.2009, 0.5998], ["Zn", 0.947, 0.5287, 0.639], ["O", 0.6759, 0.2326, 0.7747], ["O", 0.3958, 0.699, 0.51], ["N", 0.4084, 0.2116, 0.6509], ["O", 0.8757, 0.8864, 0.9802], ["O", 0.301, 0.0092, 0.5911], ["Be", 0.1207, 0.6399, 0.4639], ["Be", 0.0331, 0.1305, 0.4718], ["Zn", 0.8702, 0.3787, 0.5751], ["O", 0.5782, 0.5714, 0.8206], ["O", 0.1968, 0.6834, 0.5553], ["N", 0.123, 0.1029, 0.4336], ["Zn", 0.8377, 0.1679, 0.7758], ["Zn", 0.8744, 0.5302, 0.9125], ["N", 0.8226, 0.6118, 0.6639], ["Zn", 0.3575, 0.8597, 0.6115], ["O", 0.122, 0.0871, 0.6247], ["Zn", 0.2134, 0.2924, 0.508], ["O", 0.6312, 0.6439, 0.4262], ["Be", 0.2725, 0.6925, 0.831], ["N", 0.5396, 0.0124, 0.7234], ["Be", 0.9913, 0.4259, 0.769], ["O", 0.7347, 0.0463, 0.9537], ["O", 0.2154, 0.6407, 0.4284], ["O", 0.9411, 0.7327, 0.5946], ["Zn", 0.7092, 0.7411, 0.4959]]}, "structure_after_r2scan": {"lattice_angstrom": [[11.361, 0.0, 0.0], [0.0, 11.361, 0.0], [0.0, 0.0, 35.018]], "sites_fractional": [["Ge", 0.0098, 0.9935, 0.4106], ["Ge", 0.2086, 0.2245, 0.4181], ["Ge", 0.9748, 0.4893, 0.4047], ["Ge", 0.2714, 0.7557, 0.4029], ["Ge", 0.4627, 0.9724, 0.4081], ["Ge", 0.7651, 0.2728, 0.4072], ["Ge", 0.5253, 0.5316, 0.407], ["Ge", 0.7406, 0.7415, 0.4107], ["Ge", 0.1217, 0.3677, 0.3678], ["Ge", 0.3621, 0.1277, 0.3681], ["Ge", 0.1273, 0.8754, 0.3654], ["Ge", 0.3853, 0.6273, 0.3626], ["Ge", 0.6273, 0.381, 0.3656], ["Ge", 0.8844, 0.1244, 0.3697], ["Ge", 0.6237, 0.8788, 0.3671], ["Ge", 0.8713, 0.6328, 0.3639], ["Ge", 0.9978, 0.2487, 0.3254], ["Ge", 0.2495, 0.0002, 0.3249], ["Ge", 0.0029, 0.753, 0.3248], ["Ge", 0.2504, 0.4973, 0.3267], ["Ge", 0.4969, 0.25, 0.3271], ["Ge", 0.7525, 0.0051, 0.3272], ["Ge", 0.5068, 0.7542, 0.3238], ["Ge", 0.7501, 0.5024, 0.3242], ["Ge", 0.125, 0.125, 0.2839], ["Ge", 0.375, 0.375, 0.2839], ["Ge", 0.125, 0.625, 0.2839], ["Ge", 0.375, 0.875, 0.2839], ["Ge", 0.625, 0.125, 0.2839], ["Ge", 0.875, 0.375, 0.2839], ["Ge", 0.625, 0.625, 0.2839], ["Ge", 0.875, 0.875, 0.2839], ["Ge", 0.0, 0.0, 0.2433], ["Ge", 0.25, 0.25, 0.2433], ["Ge", 0.0, 0.5, 0.2433], ["Ge", 0.25, 0.75, 0.2433], ["Ge", 0.5, 0.0, 0.2433], ["Ge", 0.75, 0.25, 0.2433], ["Ge", 0.5, 0.5, 0.2433], ["Ge", 0.75, 0.75, 0.2433], ["Ge", 0.125, 0.375, 0.2028], ["Ge", 0.375, 0.125, 0.2028], ["Ge", 0.125, 0.875, 0.2028], ["Ge", 0.375, 0.625, 0.2028], ["Ge", 0.625, 0.375, 0.2028], ["Ge", 0.875, 0.125, 0.2028], ["Ge", 0.625, 0.875, 0.2028], ["Ge", 0.875, 0.625, 0.2028], ["Ge", 0.0, 0.25, 0.1622], ["Ge", 0.25, 0.0, 0.1622], ["Ge", 0.0, 0.75, 0.1622], ["Ge", 0.25, 0.5, 0.1622], ["Ge", 0.5, 0.25, 0.1622], ["Ge", 0.75, 0.0, 0.1622], ["Ge", 0.5, 0.75, 0.1622], ["Ge", 0.75, 0.5, 0.1622], ["Ge", 0.125, 0.125, 0.1217], ["Ge", 0.375, 0.375, 0.1217], ["Ge", 0.125, 0.625, 0.1217], ["Ge", 0.375, 0.875, 0.1217], ["Ge", 0.625, 0.125, 0.1217], ["Ge", 0.875, 0.375, 0.1217], ["Ge", 0.625, 0.625, 0.1217], ["Ge", 0.875, 0.875, 0.1217], ["Ge", 0.0037, 0.9964, 0.0824], ["Ge", 0.254, 0.2493, 0.0792], ["Ge", 0.0014, 0.5032, 0.0794], ["Ge", 0.2473, 0.7492, 0.0793], ["Ge", 0.5051, 0.9928, 0.0793], ["Ge", 0.7505, 0.2473, 0.0828], ["Ge", 0.4991, 0.4997, 0.0821], ["Ge", 0.7488, 0.7518, 0.0794], ["Ge", 0.1283, 0.3791, 0.0383], ["Ge", 0.3824, 0.1168, 0.0385], ["Ge", 0.1221, 0.8761, 0.0386], ["Ge", 0.3736, 0.619, 0.0395], ["Ge", 0.6251, 0.3711, 0.0441], ["Ge", 0.8791, 0.1245, 0.0443], ["Ge", 0.6192, 0.8643, 0.0341], ["Ge", 0.8739, 0.6279, 0.0384], ["Ge", 0.0224, 0.2259, 0.0046], ["Ge", 0.2363, 0.0177, 0.9987], ["Ge", 0.9767, 0.7725, 0.9966], ["Ge", 0.2826, 0.4712, 0.9965], ["Ge", 0.4942, 0.2637, 1.0], ["Ge", 0.767, 0.9958, 0.0021], ["Ge", 0.5162, 0.6974, 0.9943], ["Ge", 0.7339, 0.5039, 0.0033], ["Zn", 0.3428, 0.5722, 0.7007], ["Zn", 0.8311, 0.5957, 0.5495], ["O", 0.2246, 0.1767, 0.7526], ["Zn", 0.6439, 0.3134, 0.723], ["O", 0.2766, 0.8574, 0.7258], ["Be", 0.138, 0.4591, 0.8029], ["Be", 0.385, 0.0654, 0.825], ["O", 0.2959, 0.6076, 0.8689], ["Zn", 0.1894, 0.7711, 0.6821], ["O", 0.1284, 0.9634, 0.7937], ["Zn", 0.2145, 0.9992, 0.7462], ["Zn", 0.5878, 0.2417, 0.827], ["O", 0.2282, 0.3726, 0.7872], ["O", 0.6968, 0.0499, 0.4956], ["N", 0.6883, 0.2317, 0.4515], ["Zn", 0.2917, 0.0615, 0.5415], ["N", 0.7947, 0.0063, 0.7504], ["Zn", 0.6064, 0.9508, 0.6097], ["Zn", 0.8131, 0.1723, 0.4948], ["Zn", 0.1554, 0.8232, 0.5236], ["Zn", 0.8834, 0.8524, 0.5704], ["N", 0.1673, 0.635, 0.7147], ["N", 0.1585, 0.2487, 0.8968], ["Zn", 0.3168, 0.0701, 0.9073], ["Zn", 0.251, 0.7105, 0.7577], ["Zn", 0.8145, 0.0698, 0.8555], ["Be", 0.0774, 0.399, 0.6008], ["O", 0.855, 0.2224, 0.8265], ["O", 0.5328, 0.5061, 0.899], ["Zn", 0.5803, 0.9428, 0.8616], ["Zn", 0.0863, 0.5302, 0.5389], ["Be", 0.0448, 0.0211, 0.53], ["O", 0.344, 0.9383, 0.8221], ["O", 0.9158, 0.7019, 0.8307], ["Zn", 0.1492, 0.5011, 0.6732], ["O", 0.9625, 0.996, 0.8415], ["Be", 0.3443, 0.3408, 0.6515], ["Be", 0.2736, 0.6363, 0.5233], ["Be", 0.0474, 0.987, 0.8758], ["O", 0.0077, 0.9854, 0.9169], ["Be", 0.2868, 0.341, 0.5756], ["Zn", 0.0835, 0.1366, 0.9335], ["Zn", 0.0141, 0.3349, 0.9014], ["O", 0.0158, 0.5357, 0.4507], ["O", 0.6852, 0.1747, 0.8723], ["Zn", 0.7871, 0.2567, 0.9479], ["O", 0.9992, 0.289, 0.6051], ["O", 0.9094, 0.8896, 0.6728], ["N", 0.3571, 0.8686, 0.4301], ["Zn", 0.8147, 0.7655, 0.8682], ["N", 0.6106, 0.5742, 0.9786], ["Be", 0.8268, 0.9852, 0.6526], ["O", 0.8407, 0.2088, 0.5488], ["N", 0.8511, 0.1052, 0.6319], ["O", 0.0055, 0.5092, 0.8984], ["Be", 0.1336, 0.9613, 0.5979], ["Zn", 0.6645, 0.4593, 0.7924], ["Be", 0.0575, 0.054, 0.8158], ["O", 0.2443, 0.5242, 0.949], ["N", 0.4713, 0.726, 0.9437], ["O", 0.6027, 0.1201, 0.6011], ["Zn", 0.5769, 0.5881, 0.7198], ["O", 0.5795, 0.852, 0.5086], ["Be", 0.4506, 0.4694, 0.5925], ["Be", 0.5834, 0.5518, 0.5651], ["Zn", 0.5405, 0.077, 0.7673], ["O", 0.7517, 0.9186, 0.8788], ["N", 0.928, 0.4603, 0.5368], ["O", 0.3065, 0.1836, 0.8302], ["Be", 0.211, 0.9243, 0.8328], ["Zn", 0.4462, 0.8492, 0.7138], ["N", 0.2535, 0.3133, 0.4573], ["Zn", 0.5655, 0.3379, 0.4569], ["Zn", 0.6783, 0.0255, 0.7062], ["Zn", 0.9458, 0.861, 0.4642], ["Zn", 0.7144, 0.2089, 0.6376], ["N", 0.9445, 0.5367, 0.7472], ["O", 0.4578, 0.3705, 0.8404], ["Be", 0.6723, 0.9466, 0.5211], ["O", 0.0677, 0.0271, 0.7137], ["Zn", 0.9364, 0.9209, 0.7301], ["Zn", 0.416, 0.8416, 0.4929], ["O", 0.9863, 0.7687, 0.7539], ["O", 0.1207, 0.1392, 0.525], ["O", 0.7643, 0.6456, 0.9005], ["N", 0.4725, 0.4724, 0.4535], ["Zn", 0.037, 0.81, 0.8074], ["Be", 0.6282, 0.0997, 0.4626], ["N", 0.0397, 0.7402, 0.9509], ["O", 0.9665, 0.2451, 0.4813], ["Zn", 0.8174, 0.5345, 0.7121], ["Be", 0.0371, 0.6446, 0.7371], ["Zn", 0.0646, 0.9508, 0.6627], ["O", 0.6865, 0.3904, 0.8418], ["O", 0.944, 0.2758, 0.7592], ["Be", 0.1782, 0.1707, 0.8568], ["Zn", 0.0084, 0.5659, 0.8474], ["O", 0.6344, 0.1936, 0.6877], ["N", 0.492, 0.8222, 0.6057], ["O", 0.4035, 0.2188, 0.8973], ["O", 0.8602, 0.3936, 0.4237], ["Zn", 0.2667, 0.3387, 0.7344], ["O", 0.5137, 0.0528, 0.4467], ["Zn", 0.5849, 0.7782, 0.5606], ["O", 0.7023, 0.7217, 0.7843], ["Zn", 0.8421, 0.9515, 0.9275], ["O", 0.4887, 0.9966, 0.9043], ["Be", 0.9742, 0.1646, 0.6216], ["N", 0.7994, 0.7795, 0.4555], ["Be", 0.7733, 0.2907, 0.8601], ["N", 0.6656, 0.6316, 0.5391], ["Be", 0.5678, 0.4578, 0.8579], ["Zn", 0.4171, 0.8786, 0.9378], ["O", 0.0065, 0.4105, 0.8113], ["O", 0.1631, 0.3816, 0.5641], ["Zn", 0.2374, 0.9781, 0.4581], ["Zn", 0.2835, 0.3098, 0.93], ["O", 0.0492, 0.9291, 0.5628], ["Be", 0.2174, 0.2334, 0.7954], ["O", 0.795, 0.4287, 0.9639], ["Zn", 0.3924, 0.5404, 0.83], ["Zn", 0.6886, 0.5074, 0.6356], ["O", 0.1991, 0.5539, 0.4969], ["O", 0.5927, 0.2586, 0.9572], ["Zn", 0.9359, 0.4132, 0.4823], ["O", 0.5187, 0.0801, 0.8215], ["Be", 0.6001, 0.6982, 0.8142], ["N", 0.1651, 0.8331, 0.6321], ["O", 0.1452, 0.5892, 0.8132], ["N", 0.2732, 0.9621, 0.9493], ["Be", 0.3831, 0.2706, 0.8568], ["O", 0.176, 0.028, 0.8653], ["Zn", 0.0538, 0.1768, 0.7355], ["Zn", 0.7806, 0.0801, 0.5784], ["N", 0.4685, 0.6861, 0.697], ["Zn", 0.6167, 0.6507, 0.9228], ["N", 0.0724, 0.5221, 0.626], ["N", 0.6718, 0.4703, 0.7384], ["O", 0.1617, 0.8012, 0.8459], ["O", 0.9589, 0.2506, 0.9584], ["Zn", 0.5656, 0.1527, 0.9127], ["N", 0.3856, 0.3619, 0.9744], ["N", 0.2794, 0.9333, 0.5082], ["N", 0.2957, 0.4149, 0.6883], ["Zn", 0.5034, 0.7027, 0.6425], ["O", 0.7234, 0.3641, 0.6142], ["O", 0.0905, 0.1889, 0.8174], ["Be", 0.9768, 0.2715, 0.8112], ["Zn", 0.5358, 0.4329, 0.9481], ["Zn", 0.3732, 0.6101, 0.9158], ["O", 0.5437, 0.5561, 0.6109], ["O", 0.5387, 0.8096, 0.8295], ["N", 0.7313, 0.9188, 0.564], ["Zn", 0.7324, 0.8749, 0.7728], ["O", 0.3416, 0.7076, 0.8025], ["Zn", 0.2922, 0.4804, 0.4552], ["O", 0.488, 0.4664, 0.5507], ["Zn", 0.2409, 0.1251, 0.6326], ["Zn", 0.4635, 0.1194, 0.6849], ["Zn", 0.1067, 0.6879, 0.6047], ["Be", 0.4082, 0.8192, 0.8176], ["O", 0.8427, 0.3296, 0.8965], ["Zn", 0.861, 0.6499, 0.7802], ["O", 0.3393, 0.2288, 0.5557], ["Zn", 0.7799, 0.7769, 0.6628], ["Zn", 0.0985, 0.5967, 0.9336], ["O", 0.9716, 0.0122, 0.4941], ["O", 0.3525, 0.3987, 0.6103], ["N", 0.1405, 0.1364, 0.9859], ["Zn", 0.1348, 0.8694, 0.939], ["O", 0.7004, 0.9272, 0.659], ["O", 0.0694, 0.7545, 0.4816], ["Zn", 0.5002, 0.5568, 0.5018], ["Zn", 0.0103, 0.2618, 0.5438], ["Zn", 0.4552, 0.1874, 0.5975], ["Zn", 0.9204, 0.5842, 0.6338], ["O", 0.6376, 0.2241, 0.7722], ["O", 0.3944, 0.6811, 0.5132], ["N", 0.3752, 0.2014, 0.6487], ["O", 0.8617, 0.8811, 0.9811], ["O", 0.2681, 0.0033, 0.5924], ["Be", 0.1176, 0.634, 0.465], ["Be", 0.04, 0.1282, 0.4786], ["Zn", 0.8377, 0.3614, 0.5752], ["O", 0.5626, 0.5704, 0.823], ["O", 0.1869, 0.6776, 0.5557], ["N", 0.124, 0.0941, 0.4371], ["Zn", 0.8011, 0.1622, 0.7752], ["Zn", 0.8316, 0.4982, 0.9134], ["N", 0.7824, 0.6125, 0.6645], ["Zn", 0.3295, 0.8526, 0.6102], ["O", 0.0844, 0.0766, 0.625], ["Zn", 0.2427, 0.2615, 0.5078], ["O", 0.6258, 0.6398, 0.4245], ["Be", 0.227, 0.6809, 0.8373], ["N", 0.509, 0.0012, 0.7211], ["Be", 0.9577, 0.4136, 0.7684], ["O", 0.7516, 0.0713, 0.9569], ["O", 0.2172, 0.6372, 0.431], ["O", 0.9225, 0.697, 0.5874], ["Zn", 0.6948, 0.724, 0.4931]]}, "definitions": "The barrier for holes is the channel's valence edge less the insulator's, and that for electrons is the insulator's conduction edge less the channel's. By our own rule, the glass's valence edge passes over one filled level for every 20 anions, which in oxides usually puts it 0.2 to 0.7 eV under the highest, and with nitrogen can put it further. Its conduction edge passes over up to as many empty levels that are spread over fewer than ten atoms.", "notes_on_the_results": {"why_null": "Most of this design's stacks have no gap, so charge can cross their interfaces and pin the line-up. The mean barriers are left null, as are those of each stack with no gap."}, "run_times": ["r²SCAN and HSE06 on the channel's crystal in our DFT code (8 atoms): 44 s on 16 vCPUs (Intel Xeon).", "melt, quench and vibrations of the glass with PET-MAD, 6 runs (155 atoms): 3,499 to 4,395 s each on 4 vCPUs (AMD EPYC, Intel Xeon).", "r²SCAN relaxation of the glass in our DFT code, 6 runs (155 atoms): 260 to 1,601 s each on 16 vCPUs (AMD EPYC, Intel Xeon).", "levels of the glass in our DFT code, once with HSE06 and twice with dielectric-dependent PBE0, 6 runs (155 atoms): 581 to 1,586 s each on 16 vCPUs (AMD EPYC, Intel Xeon).", "melt and quench of the insulator on the channel with PET-MAD, 10 runs (289 atoms): 755 to 1,729 s each on 16 vCPUs (AMD EPYC, Intel Xeon).", "r²SCAN relaxation of the stack in our DFT code, 10 runs (289 atoms): 362 to 996 s each on 16 vCPUs (AMD EPYC, Intel Xeon)."]}